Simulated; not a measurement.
{"formula": "CuMgAs2O7", "space_group": "P2_1/c", "property": "phonon spectrum", "method": {"name": "harmonic phonons by finite displacements in r²SCAN", "program": "The DFT code for the forces and phonopy 4.13 for the interpolation, with our own scripts for the force constants and sums", "known_error": "In our tests of r²SCAN on magnetic insulators, mostly with a U, the highest optical frequency at Γ, without any longitudinal shift, was typically 1% from the measured one and at worst 35% (17 crystals), and the entropy, which lacks the spins' part, up to 22% too low (4)."}, "notes": ["The force constants are from frozen waves at 8 distinct wavevectors, on a superlattice that is at least 14 Å across.", "The LO–TO splitting is from Born charges and ε∞ found by perturbation theory with PBEsol+U, on the crystal as relaxed in PBEsol+U, with a U of 7 eV on Cu, so the longitudinal modes and the highest frequency are less sure than the rest.", "The optical frequencies at Γ are without the shift of the longitudinal modes.", "The sums over the modes are given whether or not the crystal survives to each temperature, and leave out anharmonicity, thermal expansion and the spins' part.", "An instability between the calculated wavevectors could be missed, as could a weak one to a uniform strain.", "The Debye temperature is that of a Debye spectrum with the same mean frequency, and can lie far from the usual one, which rests on the sound waves.", "The dispersion's lines are in the reciprocal axes of the conventional cell, and run from Γ up to the wave that doubles the primitive cell. A point with * is interpolated, which is least sure for the lowest branches, and can make a real mode imaginary. At ζ = 0 the longitudinal modes have their shift for that direction. Only the lowest and the highest modes are listed, and … stands for the rest.", "Wavevectors q are in the reciprocal axes of the conventional cell.", "The remaining notes are on the crystal's structure and ground state.", "r²SCAN can choose the wrong magnetic order, or give one to a crystal that really has none."], "caution": "The crystal's structure or ground state is in some doubt; see the notes after the results.", "values": {"has_imaginary_modes": false, "highest_frequency_cm-1": 974, "optical_frequencies_at_gamma_cm-1": [57, 64, 83, 84, 95, 96, 97, 97, 99, 107, 118, 122, 123, 124, 126, 132, 137, 138, 152, 156, 157, 163, 167, 168, 169, 171, 174, 176, 181, 192, 195, 196, 198, 204, 206, 210, 216, 224, 230, 234, 235, 239, 241, 247, 249, 250, 258, 260, 271, 278, 281, 283, 287, 289, 291, 292, 297, 305, 307, 307, 319, 319, 322, 332, 334, 336, 344, 345, 350, 350, 357, 358, 366, 367, 369, 374, 377, 381, 387, 403, 411, 424, 427, 433, 439, 451, 455, 456, 468, 472, 476, 482, 483, 490, 496, 496, 519, 545, 545, 562, 566, 780, 780, 786, 789, 818, 819, 823, 830, 851, 855, 857, 860, 870, 871, 876, 894, 898, 908, 911, 915, 916, 919, 924, 924, 928, 928, 934, 963], "highest_longitudinal_frequency_at_gamma_cm-1": 974, "frequencies_at_zone_boundary_cm-1": {"q = (0, 1/2, 0)": [54, 54, 73, 73, 81, 81, 86, 86, 99, 99, 105, 105, 117, 117, 122, 122, 124, 124, 132, 132, 134, 134, 144, 144, 157, 157, 162, 162, 183, 183, 185, 185, 199, 199, 200, 200, 215, 215, 223, 223, 227, 227, 228, 228, 235, 235, 244, 244, 250, 250, 263, 263, 279, 279, 282, 282, 289, 289, 294, 294, 309, 309, 312, 312, 321, 321, 337, 337, 340, 340, 349, 349, 352, 352, 362, 362, 373, 373, 376, 376, 381, 381, 412, 412, 417, 417, 450, 450, 454, 454, 458, 458, 470, 470, 486, 486, 498, 498, 524, 524, 552, 552, 566, 566, 780, 780, 788, 788, 817, 817, 829, 829, 858, 858, 861, 861, 870, 870, 889, 889, 896, 896, 907, 907, 918, 918, 924, 924, 943, 943, 970, 970], "q = (1/2, 0, 1/2)": [54, 54, 72, 72, 83, 83, 89, 89, 97, 97, 104, 104, 113, 113, 116, 116, 128, 128, 132, 132, 135, 135, 143, 143, 152, 152, 162, 162, 175, 175, 185, 185, 191, 191, 193, 193, 196, 196, 205, 205, 223, 223, 232, 232, 238, 238, 250, 250, 254, 254, 270, 270, 279, 279, 289, 289, 295, 295, 306, 306, 310, 310, 320, 320, 321, 321, 333, 333, 335, 335, 350, 350, 356, 356, 366, 366, 373, 373, 376, 376, 388, 388, 401, 401, 416, 416, 440, 440, 449, 449, 459, 459, 478, 478, 489, 489, 506, 506, 507, 507, 548, 548, 564, 564, 797, 797, 810, 810, 815, 815, 823, 823, 844, 844, 852, 852, 882, 882, 892, 892, 899, 899, 911, 911, 915, 915, 927, 927, 945, 945, 948, 948], "q = (0, 0, 1/2)": [56, 56, 59, 59, 67, 67, 86, 86, 91, 91, 107, 107, 115, 115, 121, 121, 124, 124, 135, 135, 141, 141, 146, 146, 162, 162, 171, 171, 178, 178, 180, 180, 187, 187, 201, 201, 204, 204, 219, 219, 227, 227, 236, 236, 246, 246, 246, 246, 250, 250, 263, 263, 277, 277, 288, 288, 298, 298, 301, 301, 312, 312, 322, 322, 326, 326, 330, 330, 338, 338, 353, 353, 358, 358, 365, 365, 367, 367, 376, 376, 400, 400, 405, 405, 424, 424, 441, 441, 456, 456, 463, 463, 473, 473, 479, 479, 496, 496, 511, 511, 549, 549, 561, 561, 784, 784, 785, 785, 819, 819, 834, 834, 855, 855, 860, 860, 876, 876, 892, 892, 910, 910, 914, 914, 918, 918, 925, 925, 931, 931, 951, 951], "q = (1/2, 0, 0)": [60, 65, 72, 76, 85, 88, 94, 94, 100, 101, 102, 104, 105, 114, 114, 116, 123, 130, 130, 134, 134, 135, 138, 143, 151, 156, 157, 166, 168, 171, 175, 178, 187, 188, 190, 193, 195, 199, 218, 218, 223, 224, 231, 235, 239, 247, 254, 255, 256, 256, 260, 265, 274, 277, 277, 286, 289, 294, 299, 304, 306, 317, 320, 327, 331, 334, 340, 340, 341, 342, 344, 344, 355, 361, 362, 368, 370, 371, 376, 378, 381, 387, 395, 413, 414, 421, 428, 436, 440, 456, 464, 466, 474, 480, 481, 496, 499, 510, 514, 516, 546, 556, 562, 563, 796, 801, 805, 811, 812, 815, 822, 837, 844, 853, 855, 858, 861, 868, 890, 891, 898, 906, 907, 912, 914, 919, 920, 940, 940, 945, 948, 949], "q = (1/2, 1/2, 0)": [63, 63, 80, 80, 89, 89, 97, 97, 104, 104, 108, 108, 111, 111, 122, 122, 126, 126, 132, 132, 134, 134, 142, 142, 151, 151, 158, 158, 161, 161, 181, 181, 182, 182, 196, 196, 209, 209, 223, 223, 232, 232, 237, 237, 243, 243, 250, 250, 253, 253, 259, 259, 276, 276, 280, 280, 293, 293, 297, 297, 307, 307, 310, 310, 324, 324, 333, 333, 341, 341, 351, 351, 357, 357, 367, 367, 373, 373, 382, 382, 387, 387, 403, 403, 420, 420, 430, 430, 441, 441, 471, 471, 481, 481, 484, 484, 509, 509, 524, 524, 546, 546, 563, 563, 798, 798, 807, 807, 813, 813, 829, 829, 841, 841, 859, 859, 867, 867, 887, 887, 904, 904, 914, 914, 918, 918, 921, 921, 941, 941, 962, 962], "q = (0, 1/2, 1/2)": [65, 65, 68, 68, 86, 86, 87, 87, 97, 97, 100, 100, 112, 112, 119, 119, 128, 128, 133, 133, 139, 139, 154, 154, 160, 160, 166, 166, 167, 167, 191, 191, 191, 191, 202, 202, 209, 209, 218, 218, 221, 221, 231, 231, 236, 236, 244, 244, 256, 256, 266, 266, 276, 276, 290, 290, 300, 300, 301, 301, 311, 311, 314, 314, 323, 323, 325, 325, 340, 340, 341, 341, 357, 357, 360, 360, 375, 375, 376, 376, 391, 391, 406, 406, 421, 421, 444, 444, 457, 457, 459, 459, 470, 470, 484, 484, 512, 512, 517, 517, 553, 553, 559, 559, 784, 784, 784, 784, 819, 819, 832, 832, 850, 850, 864, 864, 868, 868, 888, 888, 899, 899, 907, 907, 921, 921, 922, 922, 954, 954, 956, 956], "q = (1/2, 1/2, 1/2)": [74, 74, 74, 74, 88, 88, 96, 96, 97, 97, 108, 108, 112, 112, 118, 118, 122, 122, 130, 130, 132, 132, 141, 141, 151, 151, 152, 152, 171, 171, 187, 187, 199, 199, 200, 200, 213, 213, 214, 214, 229, 229, 229, 229, 236, 236, 238, 238, 259, 259, 267, 267, 278, 278, 280, 280, 291, 291, 295, 295, 307, 307, 317, 317, 326, 326, 327, 327, 336, 336, 339, 339, 363, 363, 371, 371, 373, 373, 377, 377, 391, 391, 398, 398, 423, 423, 429, 429, 456, 456, 459, 459, 483, 483, 483, 483, 511, 511, 517, 517, 547, 547, 563, 563, 797, 797, 810, 810, 816, 816, 821, 821, 842, 842, 854, 854, 876, 876, 897, 897, 897, 897, 912, 912, 916, 916, 920, 920, 943, 943, 959, 959]}, "dispersion_cm-1": {"(ζ, 0, 0)": {"ζ = 0": [0, 0, 0, 57, 64, 83, 84, 96, 96, 97, 97, 99, 107, 118, 122, 123, 124, "…", 924, 928, 928, 952, 963], "ζ = 1/4*": [40, 43, 62, 65, 77, 86, 87, 96, 96, 99, 100, 102, 107, 113, 117, "…", 927, 935, 941, 951, 957], "ζ = 1/2": [60, 65, 72, 76, 85, 88, 94, 94, 100, 101, 102, 104, 105, 114, 114, "…", 940, 940, 945, 948, 949]}, "(0, ζ, 0)": {"ζ = 0": [0, 0, 0, 57, 65, 83, 84, 95, 96, 97, 97, 99, 107, 118, 122, 123, 124, "…", 928, 928, 934, 963, 974], "ζ = 1/4*": [29, 41, 59, 64, 77, 77, 81, 91, 95, 100, 103, 103, 112, 113, 118, "…", 925, 939, 939, 965, 973], "ζ = 1/2": [54, 54, 73, 73, 81, 81, 86, 86, 99, 99, 105, 105, 117, 117, 122, 122, 124, 124, 132, 132, 134, 134, 144, 144, 157, 157, 162, 162, 183, 183, "…", 907, 907, 918, 918, 924, 924, 943, 943, 970, 970]}, "(0, 0, ζ)": {"ζ = 0": [0, 0, 0, 57, 64, 83, 84, 96, 97, 97, 99, 103, 107, 118, 123, 123, 124, "…", 928, 928, 931, 936, 963], "ζ = 1/4*": [29, 31, 51, 60, 62, 81, 84, 90, 91, 98, 100, 107, 111, 115, 118, "…", 926, 929, 932, 941, 960], "ζ = 1/2": [56, 56, 59, 59, 67, 67, 86, 86, 91, 91, 107, 107, 115, 115, 121, 121, 124, 124, 135, 135, 141, 141, 146, 146, 162, 162, 171, 171, 178, 178, "…", 914, 914, 918, 918, 925, 925, 931, 931, 951, 951]}}, "density_of_states": {"bin_width_cm-1": 50, "percent_of_modes": [0, 7, 11, 9, 9, 9, 9, 8, 5, 6, 4, 2, 0, 0, 0, 2, 5, 6, 7, 1]}, "mean_frequency_cm-1": 405, "mean_frequency_by_element_cm-1": {"Cu": 194, "Mg": 298, "As": 332, "O": 471}, "debye_temperature_of_the_mean_frequency_K": 777, "widest_gap_cm-1": 208, "branch_groups": [{"branches": 100, "range_cm-1": [0, 527], "kinetic_energy_percent": {"O": 57, "As": 20, "Cu": 12, "Mg": 12}}, {"branches": 4, "range_cm-1": [543, 572], "kinetic_energy_percent": {"O": 73, "As": 24}}, {"branches": 28, "range_cm-1": [780, 974], "kinetic_energy_percent": {"O": 87, "As": 13}}], "zero_point_energy_meV_per_atom": 75.3, "vibrational_free_energy_meV_per_atom": {"50 K": 75, "100 K": 74, "200 K": 65, "298 K": 49, "600 K": -34, "1000 K": -199}, "vibrational_entropy_J_per_K_mol_atoms": {"50 K": 1.2, "100 K": 4.7, "200 K": 12.4, "298 K": 18.8, "600 K": 33.2, "1000 K": 45.1}, "isochoric_heat_capacity_J_per_K_mol_atoms": {"50 K": 2.8, "100 K": 7.7, "200 K": 14.4, "298 K": 18.0, "600 K": 22.5, "1000 K": 24.0}, "isochoric_specific_heat_at_298_K_J_per_g_K": 0.567, "mean_on_site_force_constant_N_per_m": {"Cu": 190, "Mg": 143, "As": 782, "O": 286}, "rms_displacement_along_one_axis_at_298_K_Å": {"Cu": 0.087, "Mg": 0.082, "As": 0.069, "O": 0.103}, "rms_displacement_along_one_axis_at_0_K_Å": {"Cu": 0.043, "Mg": 0.052, "As": 0.035, "O": 0.061}, "rms_displacement_by_axis_at_298_K_Å": {"Cu": {"a": 0.076, "b": 0.07, "c": 0.097}, "Mg": {"a": 0.079, "b": 0.073, "c": 0.089}, "As": {"a": 0.064, "b": 0.068, "c": 0.071}, "O": {"a": 0.097, "b": 0.092, "c": 0.114}}}, "structure": {"cell": {"a": 7.107, "b": 8.422, "c": 9.572, "beta": 113.09}, "sites": [["Cu", "4e", 0.2059, 0.0624, 0.3366], ["Mg", "4e", 0.2641, 0.0683, 0.891], ["As", "4e", 0.0375, 0.7239, 0.9675], ["As", "4e", 0.4534, 0.7329, 0.2661], ["O", "4e", 0.0083, 0.0772, 0.6613], ["O", "4e", 0.068, 0.6011, 0.401], ["O", "4e", 0.1334, 0.234, 0.4506], ["O", "4e", 0.2641, 0.652, 0.1036], ["O", "4e", 0.3478, 0.2436, 0.2885], ["O", "4e", 0.3922, 0.5906, 0.8106], ["O", "4e", 0.486, 0.5935, 0.397]], "relaxed_in": "r²SCAN", "starting_structure": "a calculated one from the Materials Project"}, "ground_state": {"method": "r²SCAN", "program": "dft", "energy_above_hull_meV_per_atom": 3, "magnetic_order": "antiferromagnetic"}, "notes_on_the_results": {"notes": ["The zone's boundary is listed only where a wave doubles the cell. The softest mode there has 40% of its kinetic energy on As, 36% on O and 20% on Cu. O moves furthest.", "The forces are those of its calculated antiferromagnetic order at 0 K.", "The remaining notes are on the crystal's structure and ground state.", "Without a U, the gap in r²SCAN of a compound with moments on an open d shell can be several times too narrow."]}, "run_times": {"this_property": ["r²SCAN single point, 298 runs (spin-polarised): from 34 s (44 atoms, 48 k-points) to 8.0 min (88 atoms, 24 k-points) on 16 vCPUs, summing to 8.1 h.", "PBEsol+U single point, 3 runs (44 atoms, spin-polarised): from 14 s (24 k-points) to 83 s (72 k-points) on 16 vCPUs, summing to 2.1 min.", "PBEsol+U search for the lowest filling of the orbitals (44 atoms, 6 k-points, spin-polarised, light settings): 47 s on 4 vCPUs (AMD EPYC).", "PBEsol+U relaxation (44 atoms, 24 k-points, spin-polarised, 7 steps): 38 s on 16 vCPUs (AMD EPYC).", "PBEsol+U single point with band energies, 3 runs (44 atoms, 72 k-points, spin-polarised): from 2.7 min (bands at 21 k-points) to 4.8 min (bands at 88 k-points) on 16 vCPUs (Intel Xeon), summing to 12 min.", "PBEsol+U DFPT permittivity and Born charges with their ground state (44 atoms, 30 k-points, further k-points of its own for the field's response, spin-polarised): 7.8 min on 16 vCPUs (Intel Xeon).", "phonopy, phonon spectrum and thermal properties from given force constants (44 atoms): 18 s on 4 vCPUs (AMD EPYC).", "phonopy, phonon density of states from given force constants (44 atoms): 6 s on 4 vCPUs (AMD EPYC).", "phonopy, phonon dispersion from given force constants (44 atoms): 2 s on 4 vCPUs (AMD EPYC).", "Together these used 136 vCPU-hours."]}}